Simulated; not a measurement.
{"subject": "A step of wet etching: the In–P bond of In(OH)₂(H₂O)–PH₂, attacked in water by H₃O⁺ (hydrolysis), with 6 further water molecules", "context": "The cluster is a free molecule that stands for one site of InP, with no lattice to hold it. A metal starts with at most four neighbours here, fewer than it has in many solids, and so may react far more easily than its film. Its levels include its uptake of water, which is taken to be fast, so they aren't like for like with a nonmetal's. It can take up only the case's own few waters, which it shares with any second metal, so it may still have too few. The etchant is met in acid baths. Clusters and etchants are crossed systematically, so this needn't be a workable etch, and one step's rate isn't a film's etch rate.", "cluster_smiles": "[OH][In:1]([OH])(<-[OH2])[PH2:2]", "etchant_smiles": "[OH3+:3]", "numbered_atoms": "1 is the centre, 2 leaves it, and 3 or an atom like it attacks. Protons on N, O, S and halogens are free to move, so the names are of the starting forms.", "total_charge": 1, "method": {"search": "A learned potential (OrbMol-v2), with a correction for the solvent that we fitted to DFT, searched at random for the complexes, intermediates and saddles, with protons passing directly or by way of the other molecules. It kept only paths on which the named etchant breaks the named bond, though a water may bind the centre too, and which leave the cluster's other bonds whole. So an attack by another of the molecules, on another bond or on a capping group may be faster. Most of that search ran on a quicker network that we taught to copy the potential, which then refined the lowest. A second search tried more of the waters on each metal, and other ways of sharing them and their protons, at the minima and saddles of the likelier paths, and a third did so again at those that then seemed to decide the barrier. DFT converged those that seemed clearly lower, and ωB97M-V chose among them. B3LYP-D4 binds each of a metal's ligands about 10 kJ/mol more weakly than ωB97M-V. That, and its liking for H₃O⁺, were then allowed for in choosing those forms, the paths and the side wells. All structures are closed shells, so no path by way of radicals, or of the solid's own electrons and holes, was searched.", "structures_and_vibrations": "B3LYP-D4 in PySCF, in a C-PCM continuum of water with SMD's radii (but at least 2 Å for metals), then converged the lowest candidates, followed each saddle downhill to both its ends by relaxations in short steps, and gave the vibrations, by differences of its forces. Its basis is def2-SVP on H to F, and def2-TZVP on heavier atoms without the main groups' f functions, with diffuse functions on N, chalcogens and halogens. Every structure, vibration and energy here is from DFT or beyond. ", "energies": "Final energies are single points by PySCF, in the def2-TZVPD basis with density fitting, in SMD's continuum of water at 25 °C, with SMD18's radii for Br and I and at least 2 Å for each metal. Elements past Kr have def2's scalar-relativistic core potentials, and there is no other relativity, no spin–orbit coupling and no counterpoise correction. The second continuum is C-PCM, with 1.2 times the van der Waals radii (1.32 Å for H, and at least 2.4 Å for metals) and no surface tensions. The values in a vacuum are on the same structures. There most ions with two or more negative charges don't bind their last electrons, which only the basis holds in. CCSD(T) is a composite estimate of its basis limit in a vacuum, with ωB97M-V's solvation energy added: Hartree–Fock in quadruple zeta, MP2's correlation extrapolated from triple and quadruple zeta (both by PySCF), and Psi4's DLPNO-CCSD(T) less its local MP2 in triple zeta, with its normal cut-offs, but for a tight one on pairs and looser ones on triples. The bases are jun-cc-pV(n+d)Z for H, B to F and Al to Cl, cc-pwCVnZ for the d block, and aug-cc-pwCVnZ less its highest diffuse shell for the heavier p block, with core potentials from Cu on. The d block's outer cores and the heavier p block's d shells are correlated, and other cores are frozen. On 14 small reactions of ours, the local approximation was 0.014 eV (0.6% of their mean size) from canonical CCSD(T) on average, and at most 0.04 eV (3%), and bound every complex a little too weakly.", "charges_and_bond_orders": "Charges, Wiberg's bond orders (both in intrinsic atomic orbitals) and frontier levels are ωB97M-V's in SMD. Atoms are numbered by their lines in that point's own structure, and angles are in degrees.", "free_energies": "A free energy adds to each method's energy the zero-point and thermal terms of a rigid rotor and harmonic oscillator, with Grimme's free-rotor entropy for soft modes, at 1 mol/L. Each state is the lowest arrangement that was found for it, with no symmetry number or entropy of conformers, so values are for one bond. Changes of conformer and of hydrogen bonds, the moves of protons away from an intermediate's centre or within the reactants' and products' complexes, and a metal's uptake of water are all taken to be fast.", "barriers_and_rates": "The barrier is the largest rise in free energy along the path, from the separate reactants, their complex, or any intermediate that is reached before that rise's top. B3LYP-D4, with estimated thermal terms, judges which minima off the path are so reached. But where such a minimum seemed deep enough to raise the barrier, and its way in lay within about 30 kJ/mol of that top, ωB97M-V at 25 °C settles it for all methods. Every method's barrier is along the path that is lowest by ωB97M-V, which needn't be its own lowest. Rates are Eyring's, with no tunnelling or recrossing. The continuum is that of pure water at 25 °C at every temperature, which is a rough stand-in for a hot or concentrated bath, and its own entropy is counted in the energy. Bringing molecules together costs a gas's entropy here, so a barrier from the separate reactants probably grows too fast with temperature, by roughly 15 kJ/mol in 100 K, and these rates give no reliable activation energy."}, "known_errors": "These calculations missed their check against measurements, in every method. On 31 measured rates of molecules in water, ωB97M-V's barriers are 13 kJ/mol (17%) off on average, which is over a hundredfold in rate. It orders 49 of 53 clearly different pairs of molecules' rates rightly, but its differences are about as far off as the measured ones are large. Against 19 etch rates of Si, Ge and their compounds, each taken as one site's barrier, it's 27 kJ/mol (30%) off, and orders only 16 of 21 clear pairs rightly, so it doesn't predict selectivities. Its 22 activation energies are 30 kJ/mol (51%) too low on average. No molecule tested an oxidation, fluoride's attack on Si, or any bond of Si or Ge but Si–O, and nothing tested HfO₂, ZrO₂, a low-k film or any III–V compound but AlN. For metals, ωB97M-V's barriers are 15 kJ/mol (29%) too low on average for eight exchanges on dissolved Al and Ga. Against nine etch rates of metals' oxides they are 44 (54%) too low, and order only 8 of 14 clear pairs rightly. Water's own path also runs in such a bath, so a barrier above water's doesn't mean that this etchant slows the step. In our own tests, three new searches in place of the one, with an earlier and less thorough way of following them up, moved 102 barriers by 4 kJ/mol (6%) on average, 13 of them by over 10, and by at most 26. Converging and vibrating the structures again in a triple-zeta basis on every atom moved 21 smaller cases' barriers by 1.2 kJ/mol (1.4%) on average, and by at most 4. The forces leave out the grid's response. Adding it, on a finer grid, moved 34 structures' free energies by 0.3 kJ/mol on average (0.4% of a typical barrier), and by at most 3.", "separate_reactants": {"about": "The zero of every level is the cluster alone at 1 mol/L, and the etchant together with its waters at 1 mol/L, each in the continuum. Its metal has taken up no more water there, so the other levels include any that it then binds. The etchant's waters are arranged as in a further search, for forms with fewer hydrogen bonds, whose softer vibrations lower the free energy. ", "cluster": {"centre": "In2", "centre's_charge": 1.38, "centre's_neighbours": [{"atoms": "In2–P5", "group": "PH₂, which leaves", "length_ang": 2.504, "bond_order": 0.9, "charge": -0.27}, {"atoms": "In2–O1", "group": "OH", "length_ang": 2.073, "bond_order": 0.56, "charge": -1.01, "hydrogen_bonds_accepted": 0, "angle_from_the_leaving_atom": 126}, {"atoms": "In2–O3", "group": "OH", "length_ang": 2.071, "bond_order": 0.56, "charge": -1.01, "hydrogen_bonds_accepted": 0, "angle_from_the_leaving_atom": 129}, {"atoms": "In2–O4", "group": "OH₂", "length_ang": 2.327, "bond_order": 0.24, "charge": -0.73, "hydrogen_bonds_accepted": 0, "angle_from_the_leaving_atom": 102}], "highest_filled_eV": -9.118, "lowest_empty_eV": 0.24}, "etchant_with_its_waters": {"molecules": "H₃O⁺ + 6 H₂O", "highest_filled_eV": -11.662, "imaginary_modes_counted_as_real_per_cm": ["61i", "9i"]}}, "mechanism": "hydrolysis, in which the metal's uptake of water isn't counted as a step of its own", "lowest_path_found": [{"point": "the reactants' complex", "molecules": "InH₁₁PO₅⁺ + 5 H₂O", "free_energy_at_25_C_kJ_per_mol": {"ωB97M-V": -46.0, "PBE0-D3(BJ)": -38.4, "r²SCAN-D4": -51.8, "LC-ωPBE-D3(BJ)": -34.5, "ωB97M-V in C-PCM": -66.0}, "energy_without_thermal_terms_by_ωB97M-V_kJ_per_mol": -142.8, "centre": "In2", "centre's_charge": 1.33, "centre's_neighbours": [{"atoms": "In2–P5", "group": "PH₂, which leaves", "length_ang": 2.514, "bond_order": 0.91, "charge": -0.27}, {"atoms": "In2–O1", "group": "OH₂", "length_ang": 2.405, "bond_order": 0.22, "charge": -0.75, "hydrogen_bonds_accepted": 0, "angle_from_the_leaving_atom": 97}, {"atoms": "In2–O3", "group": "OH", "length_ang": 2.112, "bond_order": 0.46, "charge": -0.88, "hydrogen_bonds_accepted": 2, "angle_from_the_leaving_atom": 170}, {"atoms": "In2–O4", "group": "OH₂", "length_ang": 2.312, "bond_order": 0.27, "charge": -0.76, "hydrogen_bonds_accepted": 0, "angle_from_the_leaving_atom": 98}, {"atoms": "In2–O6", "group": "OH₂", "length_ang": 2.453, "bond_order": 0.21, "charge": -0.74, "hydrogen_bonds_accepted": 0, "angle_from_the_leaving_atom": 90}, {"atoms": "In2–O12", "group": "OH₂", "length_ang": 2.35, "bond_order": 0.25, "charge": -0.75, "hydrogen_bonds_accepted": 0, "angle_from_the_leaving_atom": 101}]}, {"point": "saddle 1", "what": "Between the two ends of its descents, H28 moves from O10 to P5.", "unstable_mode_per_cm": "1118i", "that_mode_mostly_changes": ["O10–H28", "P5–H28"], "free_energy_at_25_C_kJ_per_mol": {"ωB97M-V": 42.1, "PBE0-D3(BJ)": 29.0, "r²SCAN-D4": 20.0, "LC-ωPBE-D3(BJ)": 30.5, "ωB97M-V in C-PCM": 28.8}, "energy_without_thermal_terms_by_ωB97M-V_kJ_per_mol": -42.6, "centre": "In2", "centre's_charge": 1.42, "centre's_neighbours": [{"atoms": "In2–P5", "group": "PH₃, which leaves", "length_ang": 2.53, "bond_order": 0.73, "charge": -0.03}, {"atoms": "In2–O1", "group": "OH", "length_ang": 2.06, "bond_order": 0.6, "charge": -0.99, "hydrogen_bonds_accepted": 0, "angle_from_the_leaving_atom": 135}, {"atoms": "In2–O3", "group": "OH", "length_ang": 2.118, "bond_order": 0.45, "charge": -0.89, "hydrogen_bonds_accepted": 2, "angle_from_the_leaving_atom": 109}, {"atoms": "In2–O4", "group": "OH₂", "length_ang": 2.331, "bond_order": 0.26, "charge": -0.76, "hydrogen_bonds_accepted": 0, "angle_from_the_leaving_atom": 94}, {"atoms": "In2–O8", "group": "OH₂", "length_ang": 2.341, "bond_order": 0.25, "charge": -0.75, "hydrogen_bonds_accepted": 0, "angle_from_the_leaving_atom": 92}], "other_changing_bonds": [{"atoms": "P5–H28", "length_ang": 1.635, "bond_order": 0.6}, {"atoms": "O10–H28", "length_ang": 1.319, "bond_order": 0.33}]}, {"point": "intermediate 1", "what": "an intermediate with the bond whole, and no new group other than water on the metal", "molecules": "InH₁₁PO₅⁺ + 5 H₂O", "free_energy_at_25_C_kJ_per_mol": {"ωB97M-V": -22.2, "PBE0-D3(BJ)": -13.8, "r²SCAN-D4": -32.1, "LC-ωPBE-D3(BJ)": -25.8, "ωB97M-V in C-PCM": -41.6}, "energy_without_thermal_terms_by_ωB97M-V_kJ_per_mol": -111.4, "centre": "In2", "centre's_charge": 1.47, "centre's_neighbours": [{"atoms": "In2–P5", "group": "PH₃, which leaves", "length_ang": 2.723, "bond_order": 0.48, "charge": 0.21}, {"atoms": "In2–O1", "group": "OH", "length_ang": 2.095, "bond_order": 0.52, "charge": -0.93, "hydrogen_bonds_accepted": 1, "angle_from_the_leaving_atom": 96}, {"atoms": "In2–O3", "group": "OH₂", "length_ang": 2.285, "bond_order": 0.28, "charge": -0.75, "hydrogen_bonds_accepted": 0, "angle_from_the_leaving_atom": 90}, {"atoms": "In2–O4", "group": "OH₂", "length_ang": 2.272, "bond_order": 0.29, "charge": -0.75, "hydrogen_bonds_accepted": 0, "angle_from_the_leaving_atom": 177}, {"atoms": "In2–O6", "group": "OH", "length_ang": 2.13, "bond_order": 0.45, "charge": -0.89, "hydrogen_bonds_accepted": 2, "angle_from_the_leaving_atom": 90}, {"atoms": "In2–O10", "group": "OH₂", "length_ang": 2.282, "bond_order": 0.28, "charge": -0.74, "hydrogen_bonds_accepted": 0, "angle_from_the_leaving_atom": 92}]}, {"point": "held point 1", "what": "No lower saddle was found for this part, in which In2–P5 breaks. In its place this is the structure relaxed with In2–P5 held apart, from which DFT falls to the bonded side when it's let go.", "force_left_on_that_bond_eV_per_ang": 0.06, "free_energy_at_25_C_kJ_per_mol": {"ωB97M-V": -11.2, "PBE0-D3(BJ)": 4.8, "r²SCAN-D4": -11.9, "LC-ωPBE-D3(BJ)": -7.1, "ωB97M-V in C-PCM": -13.1}, "energy_without_thermal_terms_by_ωB97M-V_kJ_per_mol": -91.6, "centre": "In2", "centre's_charge": 1.61, "centre's_neighbours": [{"atoms": "In2–P5", "group": "PH₃, which leaves", "length_ang": 4.088, "bond_order": 0.06, "charge": 0.05}, {"atoms": "In2–O1", "group": "OH", "length_ang": 2.047, "bond_order": 0.59, "charge": -0.92, "hydrogen_bonds_accepted": 1, "angle_from_the_leaving_atom": 83}, {"atoms": "In2–O3", "group": "OH₂", "length_ang": 2.26, "bond_order": 0.3, "charge": -0.74, "hydrogen_bonds_accepted": 0, "angle_from_the_leaving_atom": 70}, {"atoms": "In2–O4", "group": "OH₂", "length_ang": 2.21, "bond_order": 0.32, "charge": -0.74, "hydrogen_bonds_accepted": 0, "angle_from_the_leaving_atom": 154}, {"atoms": "In2–O6", "group": "OH", "length_ang": 2.069, "bond_order": 0.53, "charge": -0.89, "hydrogen_bonds_accepted": 2, "angle_from_the_leaving_atom": 66}, {"atoms": "In2–O10", "group": "OH₂", "length_ang": 2.254, "bond_order": 0.3, "charge": -0.74, "hydrogen_bonds_accepted": 0, "angle_from_the_leaving_atom": 113}], "other_imaginary_modes_counted_as_real_per_cm": ["12i"]}, {"point": "the products' complex", "molecules": "InH₁₀O₆⁺ + H₃P + 4 H₂O", "free_energy_at_25_C_kJ_per_mol": {"ωB97M-V": -28.8, "PBE0-D3(BJ)": -11.7, "r²SCAN-D4": -33.8, "LC-ωPBE-D3(BJ)": -26.1, "ωB97M-V in C-PCM": -42.1}, "energy_without_thermal_terms_by_ωB97M-V_kJ_per_mol": -112.0, "centre": "In2", "centre's_charge": 1.59, "centre's_neighbours": [{"atoms": "In2–P5", "group": "PH₃, which leaves", "length_ang": 4.362, "bond_order": 0, "charge": 0.07}, {"atoms": "In2–O1", "group": "OH₂", "length_ang": 2.281, "bond_order": 0.28, "charge": -0.74, "hydrogen_bonds_accepted": 0}, {"atoms": "In2–O3", "group": "OH₂", "length_ang": 2.263, "bond_order": 0.29, "charge": -0.74, "hydrogen_bonds_accepted": 0}, {"atoms": "In2–O4", "group": "OH", "length_ang": 2.087, "bond_order": 0.52, "charge": -0.94, "hydrogen_bonds_accepted": 1}, {"atoms": "In2–O6", "group": "OH", "length_ang": 2.107, "bond_order": 0.48, "charge": -0.89, "hydrogen_bonds_accepted": 2}, {"atoms": "In2–O7", "group": "OH₂", "length_ang": 2.283, "bond_order": 0.28, "charge": -0.74, "hydrogen_bonds_accepted": 0}, {"atoms": "In2–O11", "group": "OH₂", "length_ang": 2.268, "bond_order": 0.29, "charge": -0.73, "hydrogen_bonds_accepted": 0}]}], "barrier": {"at_25_C_kJ_per_mol": {"ωB97M-V": 88.0, "PBE0-D3(BJ)": 67.4, "r²SCAN-D4": 71.8, "LC-ωPBE-D3(BJ)": 65.0, "ωB97M-V in C-PCM": 94.8}, "range_over_the_methods_kJ_per_mol": 29.8, "that_range_as_percent_of_ωB97M-V's_barrier": 34, "by_ωB97M-V_it_runs": "from the reactants' complex to saddle 1", "its_parts_by_ωB97M-V_kJ_per_mol": {"energy_in_a_vacuum": 144.9, "the_continuum": -44.7, "zero_point_energy": -15.1, "thermal_enthalpy": -2.7, "minus_T_times_entropy": 5.7}, "the_same_rise_by_the_structures'_B3LYP-D4_kJ_per_mol": 70.3}, "rates": [{"celsius": 25, "barrier_by_ωB97M-V_kJ_per_mol": 88.0, "log10_of_the_rate_per_second_with_1_mol_per_L_of_etchant": {"ωB97M-V": -2.6, "PBE0-D3(BJ)": 1.0, "r²SCAN-D4": 0.2, "LC-ωPBE-D3(BJ)": 1.4, "ωB97M-V in C-PCM": -3.8}}, {"celsius": 80, "barrier_by_ωB97M-V_kJ_per_mol": 89.0, "log10_of_the_rate_per_second_with_1_mol_per_L_of_etchant": {"ωB97M-V": -0.3, "PBE0-D3(BJ)": 2.8, "r²SCAN-D4": 2.1, "LC-ωPBE-D3(BJ)": 3.1, "ωB97M-V in C-PCM": -1.3}}, {"celsius": 160, "barrier_by_ωB97M-V_kJ_per_mol": 90.6, "log10_of_the_rate_per_second_with_1_mol_per_L_of_etchant": {"ωB97M-V": 2.0, "PBE0-D3(BJ)": 4.5, "r²SCAN-D4": 4.0, "LC-ωPBE-D3(BJ)": 4.8, "ωB97M-V in C-PCM": 1.2}}], "net_reaction": {"about": "That bond's reaction with the neutral reagent, between separate molecules in the continuum with no explicit water, each at 1 mol/L but for water, which is pure. Against eight measured equilibria, ωB97M-V's net reactions are 28 kJ/mol (109%) too favourable for the four in which HF replaces a borate's OH, and 6 (47%) off on average for the rest.", "smiles": "O + [OH][In]([OH])(<-[OH2])[PH2] >> P + [OH][In]([OH])([OH])<-[OH2]", "free_energy_at_25_C_kJ_per_mol": {"ωB97M-V": 22.1, "PBE0-D3(BJ)": 33.1, "r²SCAN-D4": 24.9, "LC-ωPBE-D3(BJ)": 20.2, "CCSD(T)": 21.9, "ωB97M-V in C-PCM": 24.3}, "energy_without_thermal_terms_by_ωB97M-V_kJ_per_mol": 41.6}, "starts_in_the_search": 10436, "series": ["In(OH)₂(H₂O) bound to an element of group V, in which what changes is the group that leaves", "M(OH)₂(H₂O)–PH₂, in which what changes is the element M", "In(OH)₂(H₂O)–PH₂ with each etchant"], "structures_ang": {"the separate cluster": ["O -0.096 2.036 -0.997", "In -0.152 0.070 -0.342", "O -2.199 -0.235 -0.430", "O -0.206 0.541 1.936", "P 1.709 -1.598 -0.503", "H 0.818 2.290 -1.194", "H -2.398 -1.174 -0.298", "H -0.864 1.218 2.169", "H 0.638 0.872 2.288", "H 0.824 -2.685 -0.745", "H 1.926 -1.335 -1.884"], "the reactants' complex": ["O -0.992 -0.789 -2.364", "In -0.317 -1.494 -0.166", "O 1.131 0.009 -0.489", "O -1.877 0.040 0.582", "P -1.780 -3.535 -0.054", "O 1.639 -2.923 -0.550", "O -0.472 3.678 -1.112", "O -2.098 1.595 -1.634", "O -0.446 1.107 2.647", "O 3.048 -1.117 0.963", "O 1.014 2.317 0.730", "O 0.473 -1.395 2.045", "H -1.419 0.098 -2.247", "H 2.504 -0.531 0.365", "H -2.039 0.700 -0.140", "H -1.521 0.538 1.356", "H -1.262 -4.082 -1.260", "H -2.875 -2.897 -0.698", "H -1.690 -1.371 -2.707", "H 2.359 -2.513 -0.019", "H 1.521 -3.817 -0.191", "H 0.104 3.936 -1.848", "H 0.131 3.262 -0.444", "H -2.954 1.916 -1.955", "H -1.520 2.397 -1.518", "H 0.132 1.697 2.099", "H -0.666 1.590 3.457", "H 1.282 0.132 -1.438", "H 3.931 -0.724 1.028", "H 1.919 2.615 0.906", "H 1.098 1.433 0.246", "H 0.192 -0.529 2.430", "H 1.450 -1.340 1.980"], "saddle 1": ["O -1.833 2.308 2.447", "In -0.699 0.959 1.380", "O 0.504 1.788 -0.154", "O -2.426 0.691 -0.163", "P -0.237 -1.522 1.551", "O 3.129 0.064 2.186", "O -0.712 -1.393 -2.640", "O 0.969 1.447 2.948", "O 2.550 0.170 -0.488", "O 1.231 -2.110 -0.926", "O -2.771 -1.901 -0.872", "O -0.855 1.298 -2.342", "H -2.708 2.378 2.037", "H 0.760 2.699 0.058", "H -2.079 1.014 -1.027", "H -2.633 -0.267 -0.337", "H 0.474 -1.754 2.743", "H -1.443 -2.203 1.792", "H 1.805 0.847 -0.407", "H 3.062 -0.858 2.476", "H 3.010 0.038 1.204", "H -0.735 -0.401 -2.662", "H -0.683 -1.686 -3.563", "H 1.205 2.388 2.968", "H 1.808 0.957 2.710", "H 1.811 -1.297 -0.870", "H 3.196 0.541 -1.107", "H 0.565 -1.992 0.206", "H 0.549 -1.893 -1.622", "H -2.096 -1.839 -1.588", "H -3.610 -2.070 -1.327", "H -0.860 1.998 -3.011", "H -0.250 1.600 -1.599"], "intermediate 1": ["O -1.627 1.240 -1.405", "In 0.136 0.417 -0.629", "O -0.030 1.666 1.277", "O -1.221 -1.108 0.368", "P 1.807 2.270 -1.718", "O 1.810 -0.591 0.220", "O -2.332 0.552 2.207", "O 0.345 -3.521 -1.765", "O 0.753 -2.902 0.853", "O 0.317 -0.951 -2.446", "O 2.344 0.921 2.336", "O -3.692 1.656 0.189", "H -1.435 2.021 -1.944", "H 0.774 1.489 1.833", "H -1.667 -0.685 1.143", "H -0.677 -1.855 0.717", "H 2.470 3.110 -0.802", "H 2.895 1.771 -2.460", "H 2.522 -0.676 -0.432", "H 1.275 3.215 -2.616", "H 1.304 -2.075 0.694", "H -2.784 0.455 3.058", "H -0.810 1.348 1.795", "H 1.084 -4.011 -2.155", "H 0.544 -3.469 -0.798", "H 1.104 -3.343 1.640", "H -2.966 1.000 1.581", "H 0.332 -1.931 -2.223", "H -0.430 -0.826 -3.054", "H 2.274 0.273 1.576", "H 2.325 0.381 3.140", "H -3.829 2.612 0.263", "H -2.913 1.546 -0.441"], "held point 1": ["O -1.504 1.479 -1.564", "In -0.259 0.100 -0.704", "O 0.007 1.535 1.022", "O -1.357 -1.241 0.668", "P 2.599 2.880 -1.602", "O 1.681 -0.563 -0.426", "O -2.287 0.709 2.246", "O -0.101 -3.815 -1.392", "O 0.893 -2.768 0.938", "O -0.567 -1.401 -2.356", "O 2.511 0.824 1.715", "O -3.547 1.842 0.153", "H -1.809 1.164 -2.429", "H 0.882 1.352 1.458", "H -1.734 -0.700 1.412", "H -0.698 -1.874 1.043", "H 2.098 3.405 -0.382", "H 3.712 2.235 -1.001", "H 2.139 -0.720 -1.266", "H 3.318 4.056 -1.950", "H 1.391 -2.021 0.513", "H -2.744 0.751 3.099", "H -0.702 1.361 1.686", "H 0.572 -4.311 -1.884", "H 0.316 -3.597 -0.524", "H 1.454 -3.123 1.643", "H -2.865 1.169 1.577", "H -0.403 -2.345 -2.044", "H -1.463 -1.386 -2.732", "H 2.594 0.214 2.463", "H 2.392 0.246 0.916", "H -3.704 2.796 0.225", "H -2.816 1.747 -0.521"], "the products' complex": ["O -1.416 2.212 -1.061", "In -0.445 0.248 -0.425", "O 0.221 1.286 1.472", "O -2.226 -0.277 0.528", "P -0.360 -1.972 3.329", "O 1.338 0.826 -1.388", "O -1.115 -0.784 -2.348", "O 3.049 -0.748 -0.164", "O 2.577 0.373 2.273", "O 0.834 0.140 -3.908", "O 0.544 -1.715 0.135", "O -3.899 1.568 -0.343", "H -2.403 2.122 -0.925", "H 1.114 0.964 1.805", "H -2.423 -1.213 0.374", "H -3.407 0.766 0.007", "H -0.602 -0.673 3.841", "H -1.611 -2.517 3.711", "H 1.497 1.773 -1.256", "H 0.356 -2.446 4.457", "H 3.207 1.075 2.495", "H -0.486 -0.529 -3.082", "H -0.405 1.120 2.197", "H 2.548 -0.085 -0.730", "H 3.821 -1.042 -0.670", "H 2.921 -0.036 1.442", "H -2.001 -0.507 -2.634", "H 1.172 0.453 -3.021", "H 1.479 -0.512 -4.220", "H 1.527 -1.599 0.081", "H 0.345 -1.927 1.076", "H -4.473 1.235 -1.049", "H -1.281 2.421 -1.999"]}, "run_times": ["search by a learned potential (OrbMol-v2) plus a model of solvation (33 atoms): 853 s on 32 vCPUs (Intel Xeon).", "convergence of saddles, with the descents to their ends, by B3LYP-D4 in C-PCM water, in PySCF, 4 runs (33 atoms): 508 to 1,177 s each on 16 vCPUs (AMD EPYC).", "relaxation of the lowest candidates by B3LYP-D4 in C-PCM water, in PySCF, 5 runs (33 atoms): 227 to 667 s each on 16 vCPUs (AMD EPYC).", "search by a learned potential (OrbMol-v2) plus a model of solvation, 5 runs (11 to 33 atoms): 74 to 1,020 s each on 16 vCPUs (AMD EPYC, Intel Xeon).", "vibrations by B3LYP-D4 in C-PCM water, in PySCF, 6 runs (33 atoms): 749 to 1,205 s each on 32 vCPUs (AMD EPYC, Intel Xeon).", "def2-TZVPD single points in PySCF, in four functionals in SMD water, and in ωB97M-V also in C-PCM and a vacuum, 9 runs (33 atoms): 818 to 1,107 s each on 8 vCPUs (AMD EPYC, Intel Xeon).", "relaxation of the lowest candidates by B3LYP-D4 in C-PCM water, in PySCF, 5 runs (3 to 22 atoms): 14 to 239 s each on 4 vCPUs (AMD EPYC, Intel Xeon).", "vibrations by B3LYP-D4 in C-PCM water, in PySCF, 4 runs (3 to 11 atoms): 7 to 196 s each on 4 vCPUs (AMD EPYC).", "vibrations by B3LYP-D4 in C-PCM water, in PySCF (22 atoms): 265 s on 16 vCPUs (AMD EPYC).", "search by a learned potential (OrbMol-v2) plus a model of solvation, 3 runs (3 to 10 atoms): 10 to 211 s each on 4 vCPUs (AMD EPYC).", "def2-TZVPD single points in PySCF, in four functionals in SMD water, and in ωB97M-V also in C-PCM and a vacuum, 5 runs (3 to 22 atoms): 18 to 389 s each on 4 vCPUs (AMD EPYC, Intel Xeon)."]}